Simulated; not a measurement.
{"formula": "InSiS3", "space_group": "P-31m", "property": "vacancy", "of": {"defect": "In vacancy", "ends_as": "another defect, in which one Si atom has moved into the empty site", "charge": 0}, "method": {"name": "r²SCAN+rVV10 supercell, relaxed in a fixed cell", "program": "dft", "known_error": "In 25 pure metals the vacancy's energy was 0.3 eV from the measured one on average and up to 1.1 eV off, and five vacancies other than O's in compounds with a gap were 0.2 to 1.1 eV too low; no alloy or metallic compound was checked, and of magnetic compounds only two oxides, whose O vacancies were 0.3 and 0.9 eV too high."}, "notes": ["It is in a supercell of 60 atoms that repeats every 10.8 Å.", "In the compound the chemical potential of In is at most its element's, and wherever it is lower, the vacancy costs less by as much.", "This functional tends to spread holes that may really be localised, with a distortion and a deep level, and no starting structure was made to localise a single one.", "Only the neutral defect was calculated, though in a crystal with a gap a charged one may cost less.", "The remaining notes are on the crystal's structure and ground state.", "The gap in r²SCAN+rVV10 is typically 20 to 30% too narrow, by our tests."], "values": {"formation_energy_with_its_atom_put_in_its_element_eV": 3.75, "the_same_with_no_atom_moved_eV": 5.47, "element_as": "fcc In (space group Fm-3m)", "change_of_net_moment_muB": null}, "structure": {"cell": {"a": 6.209, "c": 6.546}, "sites": [["In", "2c", "1/3", "2/3", 0], ["Si", "2e", 0, 0, 0.1721], ["S", "6k", 0.3324, 0, 0.2568]], "relaxed_in": "r²SCAN+rVV10", "starting_structure": "a calculated one from the Alexandria database"}, "ground_state": {"method": "r²SCAN+rVV10", "program": "dft", "energy_above_hull_meV_per_atom": 0, "magnetic_order": "none"}, "notes_on_the_results": {"notes": ["Relaxing moves the nearest atoms: 6 S by 0.21 to 0.33 Å inwards. One Si atom has left its own site and ends in the empty one. The distances that shorten by 0.4 Å or more, to under 3.6 Å, are 3 S–Si from 3.48 to 2.31 Å, 1 S–Si from 3.48 to 2.40 Å, 1 S–Si from 5.01 to 2.46 Å, 1 S–Si from 4.18 to 2.46 Å, 1 S–Si from 6.15 to 2.49 Å, 1 S–Si from 5.50 to 2.49 Å and 8 more, which may include new bonds. Further out, 2 Si move by 1.1 to 3.7 Å.", "It has no moment in this cell, where both spins share an odd number of electrons equally, though a lone vacancy would have at least one unpaired. The crystal's gap in r²SCAN+rVV10 is 1.62 eV, and the vacancy leaves 1.0 holes in the valence band or near it.", "A learned potential (PET-OMat) gave DFT its first guess. It also pushed the atoms around this vacancy to look for other minima, and the lowest that it reached in that way led DFT to a higher form. Four further starting structures for DFT had a new bond between two of the vacancy's anions, or one anion moved into the empty site. Those gave no clearly lower form. The potential also relaxed nearby atoms of other elements into the empty site. Only its lowest result was a further starting structure for DFT, with one Si moved in from 3.8 Å away. That led to the lowest form. No run began with a new bond between the anions around the site that the Si left, which might lower the form with the moved Si. A form with the site still empty could persist behind a barrier, which wasn't calculated. Such a search can miss a still lower form. Also relaxed: the same site from a pushed guess, 0.87 eV higher (its largest move is In's 0.53 Å); the same site from a starting structure with bonded anions, 0.98 eV higher (its largest move is In's 0.28 Å); the same site from a starting structure with bonded anions, 1.02 eV higher (its largest move is S's 0.94 Å and its shortest new contact is S–S at 2.10 Å); the same site from its first guess, 1.03 eV higher; the same site from a starting structure with an anion in the empty site, 1.95 eV higher. Part of that comparison is only on the relaxation's coarser k-points."]}, "run_times": {"this_property": ["The learned potential PET-OMat, relaxations of a supercell with a vacancy (59 atoms, 1 defect position): 34 s on 16 vCPUs (AMD EPYC).", "r²SCAN+rVV10 relaxation in a fixed cell, 12 runs (59 atoms, 9 k-points): from 25 s (7 steps) to 2.9 min (spin-polarised, 5 steps) on 16 vCPUs, summing to 15 min.", "r²SCAN+rVV10 single point, 14 runs (59 atoms, spin-polarised): from 25 s to 68 s (both of those: 9 k-points) on 16 vCPUs, summing to 10 min.", "r²SCAN+rVV10 single point, 8 runs: from 7 s (10 atoms, 54 k-points) to 4.6 min (59 atoms, 9 k-points, spin-polarised) on 4 vCPUs, summing to 16 min.", "r²SCAN+rVV10 relaxation in a fixed cell, 2 runs (9 k-points): 2.1 min (60 atoms, 6 steps) and 5.0 min (59 atoms, 7 steps) on 4 vCPUs (Intel Xeon).", "Together these used 8.3 vCPU-hours.", "Its runs, timed or not, include those on the perfect crystal, but not any shared ones behind its element's energy.", "Besides those, the learned potential PET-OMat, relaxations with an atom of another element moved into the empty site: 6 min on 16 vCPUs (AMD EPYC), for 64 vacancies at once."]}}